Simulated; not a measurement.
{"formula": "Cr2Rh9Pd", "space_group": "P4/mmm", "property": "orbital make-up of the electronic states", "method": {"name": "r²SCAN, with Löwdin's projections of the states", "program": "our DFT code", "known_error": "In our tests on 61 crystals, our DFT code and VASP agreed within 0.05 eV on a centre and 1 point on a share nine times in ten, but another choice of orbitals often changes a share by 10 to 60% of itself, and typically moves a centre by 0.1 eV, or by 0.3 for an early metal's d and 0.7 for a metal's p."}, "notes": ["Our DFT code projects the states on free atoms' orbitals, made orthogonal by Löwdin's method, and our own script averages over energy, so counts and shares are approximate.", "A shell's centre is the mean energy of the middle 80% of its filled states, over all its element's atoms, and its marks are the means around their 10% and 90% points. Its count includes its share of the bonds, so a formally empty shell has one too.", "Energies are from the Fermi level, and states are counted down to −12 eV, or −17 for Cr 3d. A shell may have gaps between its marks, so its centre is a mean and needn't be a level. Weight in a distant band can pull a mark far out, and the centre too.", "Densities of states are of both spins, and are converged to about 5%, except beside narrow peaks and in dips. Those at the Fermi level are averaged over about 0.1 eV, so beside a steep edge they take in its tail.", "The rest of the states lies in shells that aren't named, such as most elements' outer s, or in no orbital, as between the atoms. Most metals' empty p shells aren't projected on, so their neighbours' counts and shares take in part of that weight.", "The remaining notes are on the crystal's structure and ground state.", "r²SCAN puts the magnetic metals Cr, Fe and Co too low in energy beside many of their compounds, so one that has been made can seem unstable, most of all where that element is among its competing phases.", "r²SCAN can give a metal moments that are too large, or that the real one lacks, and can choose the wrong order."], "structure": {"cell": {"a": 3.795, "c": 11.421}, "sites": [["Cr", "2g", 0, 0, 0.3332], ["Rh", "1c", 0.5, 0.5, 0], ["Rh", "2e", 0, 0.5, 0.5], ["Rh", "2h", 0.5, 0.5, 0.3355], ["Rh", "4i", 0, 0.5, 0.1719], ["Pd", "1a", 0, 0, 0]], "relaxed_in": "r²SCAN", "starting_structure": "a calculated one from the Alexandria database"}, "values": {"filled_shells": {"Cr 3d": {"electrons_per_atom": 4.8, "centre_eV": -2.36, "lower_mark_eV": -4.9, "upper_mark_eV": -0.6}, "Rh 4d": {"electrons_per_atom": 8.2, "centre_eV": -3.02, "lower_mark_eV": -5.3, "upper_mark_eV": -0.8}, "Pd 4d": {"electrons_per_atom": 9.2, "centre_eV": -3.45, "lower_mark_eV": -5.5, "upper_mark_eV": -1.0}}, "states_at_the_fermi_level_per_eV_per_atom": 0.91, "mean_states_per_eV_per_atom_in_ranges_from_the_fermi_level": {"−1.5 to 0 eV": 1.27, "−0.3 to 0 eV": 0.91, "0 to 0.3 eV": 1.02, "0 to 1.5 eV": 0.91}, "shares_at_the_fermi_level_percent": {"Rh 4d": 74, "Cr 3d": 13, "Pd 4d": 5, "the rest": 8}, "states_at_the_fermi_level_per_eV_per_atom_of_its_element": {"Cr 3d": 0.71, "Rh 4d": 0.89, "Pd 4d": 0.54}}, "ground_state": {"method": "r²SCAN", "program": "our DFT code", "energy_above_hull_meV_per_atom": 17, "magnetic_order": "ferromagnetic"}, "notes_on_the_results": {"notes": ["Within 1.5 eV of the Fermi level the density of states, per eV and atom and averaged over about 0.1 eV, is highest (1.52) at the lower end of that range. Within 1.5 eV of the Fermi level it is lowest (0.18) at the upper end of that range."]}, "run_times": {"this_property": ["Our DFT code, r²SCAN single point with density of states (12 atoms, 243 k-points, 1,734-point k-mesh for the density of states, spin-polarised): 39 s on 16 vCPUs (AMD EPYC)."]}}